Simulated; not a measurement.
{"formula": "BeAl2Se4", "space_group": "I-4", "property": "relaxed structure and formation energy", "method": {"name": "r²SCAN", "program": "dft", "known_error": "On compounds other than oxides and halides in our tests, it missed measured formation enthalpies by 0.06 eV per atom and volumes by 1.6% on average. Its competing phases and elements may have used any of our builds. Put on one zero, their energies agreed within 0.13 meV per atom in nine of ten, but about one magnetic run in fifty ended in another state."}, "notes": ["A learned potential took the relaxation's first steps, and DFT finished it. No distortion of lower symmetry was looked for, except any that an order of spins or orbitals brings, so the crystal may be unstable against one.", "The hull is built from a list of measured and predicted phases of these elements, in the same method. Most of those were relaxed by a learned potential and then loosely by DFT, which in a few left the potential's cell as it was.", "A label such as Al1 counts that element's sites, in the structure's order.", "The formation energy is relative to hcp Be, fcc Al and trigonal Se.", "The gap in r²SCAN is typically 20 to 30% too narrow, by our tests."], "structure": {"cell": {"a": 5.381, "c": 10.84}, "sites": [["Be", "2a", 0, 0, 0], ["Al", "2b", 0, 0, 0.5], ["Al", "2c", 0, 0.5, 0.25], ["Se", "8g", 0.2293, 0.2483, 0.8749]], "relaxed_in": "r²SCAN", "before_relaxation": {"source": "a guess, made by putting other elements into another crystal's structure, and relaxing or resizing it with learned potentials", "space_group": "I-4", "cell": {"a": 5.428, "c": 10.768}, "sites": [["Be", "2a", 0, 0, 0], ["Al", "2b", 0, 0, 0.5], ["Al", "2c", 0, 0.5, 0.25], ["Se", "8g", 0.2304, 0.2469, 0.8752]]}}, "values": {"formation_energy_eV_per_atom": -0.993, "energy_above_hull_meV_per_atom": 0, "cohesive_energy_eV_per_atom": 4.01, "band_gap_eV": 2.94, "gap_is_direct": true, "least_direct_gap_eV": 2.94, "density_g_per_cm3": 4.01, "volume_Å3_per_atom": 22.42, "magnetic_order": "none", "dimensions_of_bonding": 3, "is_polar": false, "nearest_neighbours_Å": {"Be–Se": 2.27, "Al–Se": 2.4}, "neighbours": {"Be": "4 Se at 2.27 Å [BeSe₄ tetrahedron]", "Al1": "4 Se at 2.41 Å [AlSe₄ tetrahedron]", "Al2": "4 Se at 2.40 Å [AlSe₄ tetrahedron]", "Se": "1 Be at 2.27 Å and 2 Al at 2.40 and 2.41 Å"}, "shortest_distances_of_other_pairs_Å": {"Be–Al": 3.81, "Al–Al": 3.82}, "lowest_mixture_of_other_formulas": [{"formula": "Al2Se3", "space_group": "Cc", "share_of_atoms": 0.714, "formation_energy_eV_per_atom": -1.006, "structure_is_from": "the Materials Project"}, {"formula": "BeSe", "space_group": "F-43m", "share_of_atoms": 0.286, "formation_energy_eV_per_atom": -0.939, "structure_is_from": "the Materials Project"}], "energy_above_that_mixture_meV_per_atom": -6}, "notes_on_the_results": {"notes": ["Through its 4 Se, Be shares corners with 8 Al. Through its 4 Se, each Al shares corners with 4 Be and 4 Al (Al–Se–Al 105°).", "Another structure of this formula, one built by analogy with a form of BeAl₂S₄, in space group I-42m, lies 5 meV per atom below the crystal, which counts as a tie, and has nearly the same volume.", "The relaxed crystal is itself among the listed phases, one built by analogy with a form of ZnAl₂Se₄.", "No moments survive from a start with parallel spins.", "The band gap is direct, at Γ. The valence bands are as high at a point near k = (0.14, 0.14, 0), to within 0.01 eV. Here k is in the reciprocal axes of the conventional cell."]}, "run_times": {"relaxation_and_ground_state": ["The learned potential PET-MAD, first guess at the structure, which DFT may not use (7 atoms): 12 s on 4 vCPUs (AMD EPYC).", "r²SCAN single point, 2 runs (7 atoms): 5 s (75 k-points, spin-polarised) and 7 s (245 k-points) on 4 vCPUs.", "r²SCAN relaxation (7 atoms, 75 k-points, 4 steps): 6 s on 4 vCPUs (AMD EPYC).", "r²SCAN single point with band energies, 2 runs (7 atoms, 75 k-points): 9 s (bands at 29 k-points) and 11 s (bands at 81 k-points) on 4 vCPUs (Intel Xeon).", "Together these used 3.3 vCPU-minutes."]}}